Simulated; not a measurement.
{"formula": "TaC2H6SeCl5", "space_group": "Cmc2_1", "property": "orbital make-up of the electronic states", "method": {"name": "r²SCAN+rVV10, with Löwdin's projections of the states", "program": "our DFT code", "known_error": "In our tests on 61 crystals, our DFT code and VASP agreed within 0.05 eV on a centre and 1 point on a share nine times in ten, but another choice of orbitals often changes a share by 10 to 60% of itself, and typically moves a centre by 0.1 eV, or by 0.3 for an early metal's d and 0.7 for a metal's p."}, "notes": ["Our DFT code projects the states on free atoms' orbitals, made orthogonal by Löwdin's method, and our own script averages over energy, so counts and shares are approximate.", "A shell's centre is the mean energy of the middle 80% of its filled states, over all its element's atoms, and its marks are the means around their 10% and 90% points. Its count includes its share of the bonds, so a formally empty shell has one too.", "Energies are from the valence-band top, and states are counted down to −12 eV, or −17 for Ta 5d, C 2p, Se 4p and Cl 3p. A shell may have gaps between its marks, so its centre is a mean and needn't be a level. Weight in a distant band can pull a mark far out, and the centre too.", "The shares of the highest filled and the lowest empty state are means over any states that are degenerate with them. Those within 0.3 eV can differ, since a flatter band nearby can outweigh that state.", "The rest of the states lies in shells that aren't named, such as most elements' outer s, or in no orbital, as between the atoms. Most metals' empty p shells aren't projected on, so their neighbours' counts and shares take in part of that weight.", "These states are calculated without spin–orbit coupling, which would split Se 4p and Ta 5d.", "The remaining notes are on the crystal's structure and ground state.", "In a crystal of molecules, the gap in r²SCAN+rVV10 was typically 35 to 45% narrower than by G₀W₀ in our tests."], "structure": {"cell": {"a": 7.995, "b": 11.837, "c": 10.759}, "sites": [["Ta", "4a", 0, 0.2072, 0], ["C", "8b", 0.1803, 0.4459, 0.1929], ["H", "8b", 0.1723, 0.4709, 0.7352], ["H", "8b", 0.1639, 0.3788, 0.261], ["H", "8b", 0.2023, 0.0639, 0.6433], ["Se", "4a", 0, 0.4359, 0.0716], ["Cl", "4a", 0, 0.0193, 0.9454], ["Cl", "4a", 0, 0.1736, 0.2131], ["Cl", "4a", 0, 0.277, 0.7966], ["Cl", "8b", 0.2115, 0.269, 0.5032]], "relaxed_in": "r²SCAN+rVV10", "starting_structure": "a calculated one from the Materials Project"}, "values": {"filled_shells": {"Ta 5d": {"electrons_per_atom": 3.3, "centre_eV": null, "lower_mark_eV": null, "upper_mark_eV": -2.6}, "C 2p": {"electrons_per_atom": 3.4, "centre_eV": -4.18, "lower_mark_eV": null, "upper_mark_eV": -2.2}, "H 1s": {"electrons_per_atom": 0.7, "centre_eV": -5.66, "lower_mark_eV": -11.7, "upper_mark_eV": -2.6}, "Se 4p": {"electrons_per_atom": 3.9, "centre_eV": -2.24, "lower_mark_eV": null, "upper_mark_eV": -0.1}, "Cl 3p": {"electrons_per_atom": 5.3, "centre_eV": -2.41, "lower_mark_eV": -4.2, "upper_mark_eV": -1.1}}, "shares_within_0.3_eV_of_the_valence_band_top_percent": {"Se 4p": 64, "Cl 3p": 21, "H 1s": 6, "Ta 5d": 4, "C 2p": 3, "the rest": 3}, "shares_within_0.3_eV_of_the_conduction_band_bottom_percent": {"Ta 5d": 68, "Cl 3p": 26, "C 2p": 1, "the rest": 4}, "shares_of_the_highest_filled_state_percent": {"Se 4p": 61, "Cl 3p": 25, "H 1s": 5, "Ta 5d": 4, "C 2p": 3, "the rest": 2}, "shares_of_the_lowest_empty_state_percent": {"Ta 5d": 69, "Cl 3p": 24, "C 2p": 2, "the rest": 5}}, "ground_state": {"method": "r²SCAN+rVV10", "program": "our DFT code", "energy_above_hull_meV_per_atom": 19, "magnetic_order": "none"}, "notes_on_the_results": {"notes": ["Part of Ta 5d lies far down, among the s bands, which pull its lower mark down to −12.2 eV, and can pull its centre too, which comes out at −4.19 eV, so neither is given as a value.", "Part of C 2p lies far down, among the s bands, which pull its lower mark down to −6.2 eV, so that isn't given as a value.", "Part of Se 4p lies far down, among the s bands, which pull its lower mark down to −7.0 eV, so that isn't given as a value."]}, "run_times": {"this_property": ["Our DFT code, r²SCAN+rVV10 single point with density of states (30 atoms, 48 k-points, 486-point k-mesh for the density of states): 73 s on 16 vCPUs (AMD EPYC)."]}}